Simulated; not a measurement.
{"material": "HfB₂ on AlGaAs₂(001)", "family": "semiconductors under one contact", "design": {"semiconductor": "AlGaAs2", "face": "(001)", "contact": "HfB2"}, "name": "HfB₂ on AlGaAs₂(001)", "semiconductor": "AlGaAs2", "semiconductor_face": "(001)", "contact": "HfB2", "contact_structure": "AlB₂ type", "contact_space_group": "P6/mmm", "spin": "none, so any magnetic order is left out", "terminating_element": null, "segregated_element": null, "method": "Periodic cells of alternating semiconductor and contact, each with two interfaces and its own orientation of the contact, which takes the strain. The learned potential PET-MAD chose each cell's endings and arrangement. Our DFT code then relaxed all but the semiconductor's middle in r²SCAN (PAW, 480 eV). A barrier joins r²SCAN's Fermi level to the bulk's HSE06 band edges through the electrostatic potential in that middle, with spin–orbit coupling in the valence edge. It and the interface energy are means of the cell's two interfaces. The interface energy is against the bulk semiconductor and the strained contact, whose strain energy is the learned potential's, at the chemical potentials given, which are in the middle of any range that is left free, and against the pure element for any added atoms. That with no reservoir has each cell at the potentials that favour it least, of those that the two crystals allow with the difference between the two mixed elements held as given. A relaxation has settled once its forces are under 0.12 eV/Å and the next step promises under 0.03 eV, or once they are under 0.35 eV/Å and two steps have gained under 0.03 eV.", "check_against_measurements": {"summary": "The calculated electron barriers were compared with 84 published values, for cleanly laid metals and a few silicides on 16 semiconductors, and their difference between two semiconductors under one contact was 0.42 eV off (root mean square), or 0.38 eV without two partly finished cases. Diamond, SiC, GaN and ZnO were then set aside, as their barriers had been 0.6 to 1.2 eV off in separate checks of changing the contact, and on the other eleven it was 0.30 eV off, against 0.58 eV for predicting none, with barriers that were 0.16 eV too low on average, and nearly 0.4 eV on ZnS, ZnTe and CdTe. The difference between two contacts on one III–V crystal was worse than predicting none, and so was that between two nitrides or other such compounds on Si or Ge. On Ge, counting a later comparison, six of the seven contacts that were calculated under 0.35 eV measure 0.49 to 0.60. The ordered alloys, InAs, GaSb, AlSb, AlP, BP, BAs, BeTe, CdSe, the polar faces of CdS, compound contacts on any of these but Si and Ge, hole barriers, interface energies and the effect of changing the face are unchecked.", "properties": {"electron barrier": {"bar": "missed, with an error in a change of 0.42 eV, against a bar of 0.40 and 1.50 for predicting no change, once two partly finished cases are counted", "least_change_taken_as_resolved": "0.45 eV"}}, "failed": {"a barrier's change between two contacts on one III–V crystal": "an error in a change of 0.22 eV, against a bar of 0.40 and 0.17 for predicting no change", "a barrier's change between two nitrides or other such compounds on Si or Ge": "an error in a change of 0.36 eV, against a bar of 0.40 and 0.26 for predicting no change"}}, "notes": ["with one cell, the barrier is that of the arrangement found, and another search could give a different one", "arsenic's chemical potential is against its layers as r²SCAN relaxed them, which lie much further apart than in grey arsenic", "every interface is clean and at 0 K; the search lets the outer 3 to 4 Å of each crystal mix, which for a reactive metal can take up most or all of the contact, as that may be only 11 Å thick", "the search is short and can miss the lowest arrangement, and the barriers have no image lowering or band bending", "the k-mesh is shifted to leave out the zone's centre, so states at a band's very edge aren't sampled; a negative barrier means that the Fermi level lies in the band, and its size is rough", "VASP supplied the band edges' small steps from the k-mesh to the true extrema, and the spin–orbit shift", "the two mixed elements' chemical potentials differ as the energies of formation of AlAs and GaAs do, or as nearly as the contact allows", "AlGaAs₂ is an ordered crystal, which stands for the alloy with equal parts", "a parent compound's calculated gap is 0.2 to 0.4 eV too narrow, so this crystal's is probably narrower than the real alloy's"], "caution": "Some of these results are doubtful; see the notes after them.", "electron_barrier_eV": 0.59, "hole_barrier_eV": 1.15, "hse06_band_gap_eV": 1.74, "interface_energy_J_per_m2": 1.62, "interface_energy_with_no_reservoir_J_per_m2": 3.27, "values_are": "means over the cells", "cells_without_a_result": 0, "barrier_standard_error_eV": 0.14, "barrier_standard_error_is": "from the 0.14 eV by which such a contact's cells usually scatter", "chemical_potentials_against_the_elements_eV": {"Al": -0.79, "Ga": -0.45, "As": -0.45, "Hf": -1.6, "B": -0.8}, "cells": [{"contact_face": "(0001)", "contact_strains_percent": [4.5, 0.6], "area_angstrom2": 80.6, "formula": "Al20As45B72Ga20Hf45", "electron_barrier_eV": 0.59, "hole_barrier_eV": 1.15, "interface_energy_J_per_m2": 1.62, "k_mesh": [6, 2, 1], "largest_force_eV_per_angstrom": 0.098, "relaxation_settled": true, "thickest_mixed_layer_angstrom": 0.0, "contact_atoms": 117, "contact_atoms_over_3.6_angstrom_from_the_semiconductors": 99, "structure_from_the_learned_potential": {"lattice_angstrom": [[4.015, 4.015, 0.0], [-12.044, 8.029, 0.0], [-6.882, 2.863, 40.408]], "species": ["B", "B", "B", "B", "B", "B", "B", "B", "B", "B", "B", "B", "B", "B", "B", "B", "B", "B", "Hf", "Hf", "Hf", "Hf", "Hf", "Hf", "Hf", "Hf", "Hf", "As", "As", "As", "As", "As", "Al", "Al", "Al", "Al", "Al", "As", "As", "As", "As", "As", "Ga", "Ga", "Ga", "Ga", "Ga", "As", "As", "As", "As", "As", "Al", "Al", "Al", "Al", "Al", "As", "As", "As", "As", "As", "Ga", "Ga", "Ga", "Ga", "Ga", "As", "As", "As", "As", "As", "Al", "Al", "Al", "Al", "Al", "As", "As", "As", "As", "As", "Ga", "Ga", "Ga", "Ga", "Ga", "As", "As", "As", "As", "As", "Al", "Al", "Al", "Al", "Al", "As", "As", "As", "As", "As", "Ga", "Ga", "Ga", "Ga", "Ga", "As", "As", "As", "As", "As", "Hf", "Hf", "Hf", "Hf", "Hf", "Hf", "Hf", "Hf", "Hf", "B", "B", "B", "B", "B", "B", "B", "B", "B", "B", "B", "B", "B", "B", "B", "B", "B", "B", "Hf", "Hf", "Hf", "Hf", "Hf", "Hf", "Hf", "Hf", "Hf", "B", "B", "B", "B", "B", "B", "B", "B", "B", "B", "B", "B", "B", "B", "B", "B", "B", "B", "Hf", "Hf", "Hf", "Hf", "Hf", "Hf", "Hf", "Hf", "Hf", "B", "B", "B", "B", "B", "B", "B", "B", "B", "B", "B", "B", "B", "B", "B", "B", "B", "B", "Hf", "Hf", "Hf", "Hf", "Hf", "Hf", "Hf", "Hf", "Hf"], "cartesian_positions_angstrom": [[-0.454, 1.79, -15.05], [-7.582, 10.279, -15.05], [0.451, 4.923, -15.046], [-8.489, 7.146, -15.046], [2.212, 4.457, -15.047], [-4.01, 2.691, -15.041], [-10.248, 7.612, -15.046], [2.677, 2.699, -15.045], [1.332, 1.342, -15.044], [-8.041, 5.363, -15.042], [-3.124, 5.815, -15.039], [-4.913, 6.254, -15.039], [-7.124, 8.496, -15.042], [-0.913, 3.574, -15.043], [-5.38, 8.033, -15.042], [-2.657, 4.037, -15.041], [-1.779, 7.168, -15.034], [-6.256, 4.901, -15.033], [-8.888, 8.94, -13.424], [0.849, 3.135, -13.423], [-1.328, 5.395, -13.418], [-6.711, 6.678, -13.418], [-3.627, 7.608, -13.386], [-4.408, 4.465, -13.386], [-0.002, 0.014, -13.384], [-2.227, 2.211, -13.366], [-5.81, 9.858, -13.365], [-10.174, 7.917, -11.364], [2.154, 4.144, -11.362], [-2.246, 4.024, -11.358], [-5.771, 8.038, -11.358], [-6.017, 4.021, -11.33], [2.01, 2.017, -10.045], [-5.996, 6.026, -9.912], [-2.03, 6.037, -9.907], [-5.998, 10.004, -9.877], [-2.032, 2.056, -9.877], [-8.056, 10.014, -8.564], [0.029, 2.038, -8.566], [-8.003, 6.047, -8.504], [-0.024, 6.005, -8.502], [-4.014, 6.025, -8.488], [-8.028, 12.048, -7.142], [-8.042, 8.047, -7.079], [0.015, 4.003, -7.079], [-4.008, 8.046, -7.08], [-4.019, 4.006, -7.078], [-10.055, 8.028, -5.686], [-2.006, 8.03, -5.667], [-6.023, 8.036, -5.677], [2.03, 4.017, -5.686], [-2.002, 4.009, -5.676], [-6.022, 10.037, -4.256], [-2.007, 6.022, -4.256], [-6.022, 6.022, -4.256], [-10.037, 10.037, -4.256], [-2.007, 2.007, -4.256], [-8.029, 6.022, -2.844], [0.0, 6.022, -2.844], [-4.015, 6.022, -2.844], [-8.029, 10.037, -2.844], [0.0, 2.007, -2.844], [-8.029, 8.029, -1.422], [-4.015, 4.015, -1.422], [-4.015, 8.029, -1.422], [0.0, 0.0, -1.422], [0.0, 4.015, -1.422], [-10.037, 8.029, 0.0], [-2.007, 8.029, 0.0], [-6.022, 8.029, 0.0], [2.007, 4.015, 0.0], [-2.007, 4.015, 0.0], [-6.022, 10.037, 1.411], [-2.007, 6.022, 1.411], [-6.022, 6.022, 1.411], [-10.037, 10.037, 1.411], [-2.007, 2.007, 1.411], [-8.029, 6.022, 2.822], [0.0, 6.022, 2.822], [-4.015, 6.022, 2.822], [-8.029, 10.037, 2.822], [0.0, 2.007, 2.822], [-8.029, 8.029, 4.245], [-4.015, 4.015, 4.245], [-4.015, 8.029, 4.245], [0.0, 0.0, 4.245], [0.0, 4.015, 4.245], [-10.031, 8.026, 5.68], [-2.007, 8.042, 5.688], [-6.022, 8.01, 5.688], [2.008, 4.009, 5.673], [-2.012, 4.011, 5.678], [-2.026, 6.026, 7.066], [-2.022, 1.999, 7.07], [-6.011, 10.026, 7.068], [-10.023, 10.036, 7.075], [-6.024, 6.018, 7.124], [-0.003, 1.998, 8.472], [-0.026, 5.997, 8.484], [-8.007, 10.05, 8.495], [-8.056, 5.998, 8.541], [-3.992, 6.029, 8.545], [-8.054, 8.045, 9.88], [-3.988, 3.977, 9.88], [0.021, 3.992, 9.884], [3.992, 4.028, 9.901], [-4.01, 8.022, 9.994], [1.995, 3.997, 11.349], [-1.994, 3.747, 11.364], [-10.037, 8.271, 11.369], [-6.116, 7.86, 11.381], [-5.923, 4.141, 11.38], [-8.2, 8.222, 13.373], [-3.798, 3.772, 13.377], [-6.0, 5.997, 13.385], [-1.549, 1.592, 13.387], [1.595, 2.372, 13.388], [-0.619, 4.674, 13.418], [-7.359, 11.325, 13.426], [-5.101, 9.158, 13.429], [-2.88, 6.839, 13.429], [2.905, 3.757, 15.042], [1.158, 4.217, 15.043], [-0.196, 2.874, 15.047], [0.245, 1.084, 15.047], [-1.973, 3.341, 15.05], [0.695, 6.0, 15.051], [-10.02, 8.647, 15.051], [-9.558, 6.903, 15.054], [-3.312, 8.672, 15.055], [-4.67, 7.33, 15.055], [-2.435, 5.083, 15.055], [-5.568, 4.194, 15.056], [-6.428, 7.794, 15.056], [-8.676, 10.001, 15.054], [-6.893, 9.552, 15.058], [-1.086, 6.448, 15.058], [-7.775, 6.444, 15.06], [-4.221, 5.542, 15.063], [-7.339, 11.347, 16.766], [-8.228, 8.225, 16.773], [-1.537, 1.535, 16.764], [1.586, 2.424, 16.764], [-3.767, 3.763, 16.772], [-0.641, 4.656, 16.766], [-5.998, 5.994, 16.772], [-2.875, 6.884, 16.769], [-5.105, 9.118, 16.77], [-6.894, 9.558, 18.489], [-7.786, 6.435, 18.489], [2.92, 3.759, 18.487], [-10.017, 8.665, 18.488], [0.691, 5.988, 18.487], [-0.201, 2.866, 18.486], [-5.555, 4.204, 18.489], [-2.431, 5.096, 18.489], [-4.662, 7.328, 18.49], [-9.559, 6.892, 18.49], [-6.435, 7.785, 18.49], [0.256, 1.093, 18.487], [-8.666, 10.016, 18.488], [-1.973, 3.323, 18.488], [1.149, 4.215, 18.488], [-4.204, 5.554, 18.489], [-1.082, 6.445, 18.489], [-3.313, 8.676, 18.491], [-7.335, 11.349, 20.211], [-8.227, 8.227, 20.21], [-1.535, 1.534, 20.208], [1.587, 2.427, 20.209], [-3.765, 3.764, 20.208], [-0.642, 4.656, 20.21], [-5.996, 5.996, 20.208], [-2.873, 6.887, 20.211], [-5.104, 9.119, 20.211], [-6.893, 9.559, 21.93], [-7.784, 6.437, 21.929], [2.922, 3.759, 21.93], [-10.015, 8.668, 21.931], [0.692, 5.99, 21.928], [-0.201, 2.867, 21.929], [-5.553, 4.206, 21.928], [-2.432, 5.097, 21.928], [-4.662, 7.328, 21.928], [-9.557, 6.894, 21.93], [-6.435, 7.786, 21.929], [0.257, 1.094, 21.931], [-8.665, 10.017, 21.931], [-1.973, 3.324, 21.929], [1.15, 4.217, 21.93], [-4.204, 5.554, 21.928], [-1.081, 6.447, 21.929], [-3.311, 8.678, 21.929], [-7.332, 11.35, 23.656], [-8.225, 8.23, 23.654], [-1.534, 1.534, 23.654], [1.587, 2.429, 23.656], [-3.763, 3.767, 23.652], [-0.642, 4.659, 23.649], [-5.996, 5.997, 23.652], [-2.872, 6.889, 23.65], [-5.102, 9.12, 23.649]]}, "structure_relaxed_in_r2scan": {"lattice_angstrom": [[4.015, 4.015, 0.0], [-12.044, 8.029, 0.0], [-6.881, 2.86, 40.385]], "species": ["B", "B", "B", "B", "B", "B", "B", "B", "B", "B", "B", "B", "B", "B", "B", "B", "B", "B", "Hf", "Hf", "Hf", "Hf", "Hf", "Hf", "Hf", "Hf", "Hf", "As", "As", "As", "As", "As", "Al", "Al", "Al", "Al", "Al", "As", "As", "As", "As", "As", "Ga", "Ga", "Ga", "Ga", "Ga", "As", "As", "As", "As", "As", "Al", "Al", "Al", "Al", "Al", "As", "As", "As", "As", "As", "Ga", "Ga", "Ga", "Ga", "Ga", "As", "As", "As", "As", "As", "Al", "Al", "Al", "Al", "Al", "As", "As", "As", "As", "As", "Ga", "Ga", "Ga", "Ga", "Ga", "As", "As", "As", "As", "As", "Al", "Al", "Al", "Al", "Al", "As", "As", "As", "As", "As", "Ga", "Ga", "Ga", "Ga", "Ga", "As", "As", "As", "As", "As", "Hf", "Hf", "Hf", "Hf", "Hf", "Hf", "Hf", "Hf", "Hf", "B", "B", "B", "B", "B", "B", "B", "B", "B", "B", "B", "B", "B", "B", "B", "B", "B", "B", "Hf", "Hf", "Hf", "Hf", "Hf", "Hf", "Hf", "Hf", "Hf", "B", "B", "B", "B", "B", "B", "B", "B", "B", "B", "B", "B", "B", "B", "B", "B", "B", "B", "Hf", "Hf", "Hf", "Hf", "Hf", "Hf", "Hf", "Hf", "Hf", "B", "B", "B", "B", "B", "B", "B", "B", "B", "B", "B", "B", "B", "B", "B", "B", "B", "B", "Hf", "Hf", "Hf", "Hf", "Hf", "Hf", "Hf", "Hf", "Hf"], "cartesian_positions_angstrom": [[-0.458, 1.79, -15.034], [-7.586, 10.276, -15.034], [0.444, 4.924, -15.018], [-8.489, 7.143, -15.015], [2.205, 4.455, -15.036], [-4.008, 2.695, -15.013], [-10.249, 7.612, -15.036], [2.677, 2.701, -15.037], [1.322, 1.338, -15.037], [-8.05, 5.358, -15.012], [-3.125, 5.815, -15.03], [-4.919, 6.253, -15.03], [-7.136, 8.494, -15.024], [-0.908, 3.574, -15.023], [-5.387, 8.025, -15.025], [-2.657, 4.043, -15.026], [-1.776, 7.172, -15.018], [-6.268, 4.897, -15.017], [-8.921, 8.954, -13.39], [0.872, 3.118, -13.386], [-1.347, 5.4, -13.365], [-6.697, 6.67, -13.362], [-3.631, 7.582, -13.384], [-4.411, 4.485, -13.382], [-0.006, 0.01, -13.405], [-2.213, 2.21, -13.351], [-5.834, 9.852, -13.349], [-10.158, 7.88, -11.344], [2.147, 4.168, -11.343], [-2.313, 4.028, -11.335], [-5.696, 8.024, -11.333], [-6.02, 4.014, -11.313], [2.007, 2.012, -10.079], [-5.999, 6.018, -9.921], [-2.03, 6.032, -9.915], [-5.987, 9.977, -9.878], [-2.042, 2.072, -9.879], [-8.061, 10.008, -8.57], [0.031, 2.04, -8.57], [-8.0, 6.042, -8.489], [-0.027, 6.006, -8.488], [-4.016, 6.023, -8.487], [-8.029, 12.046, -7.16], [-8.047, 8.045, -7.082], [0.02, 4.002, -7.082], [-4.011, 8.039, -7.082], [-4.018, 4.009, -7.081], [-10.06, 8.03, -5.68], [-2.007, 8.03, -5.658], [-6.028, 8.037, -5.67], [2.032, 4.015, -5.68], [-2.0, 4.008, -5.67], [-6.022, 10.037, -4.256], [-2.007, 6.022, -4.256], [-6.022, 6.022, -4.256], [-10.037, 10.037, -4.256], [-2.007, 2.007, -4.256], [-8.029, 6.022, -2.844], [0.0, 6.022, -2.844], [-4.015, 6.022, -2.844], [-8.029, 10.037, -2.844], [0.0, 2.007, -2.844], [-8.029, 8.029, -1.422], [-4.015, 4.015, -1.422], [-4.015, 8.029, -1.422], [0.0, 0.0, -1.422], [0.0, 4.015, -1.422], [-10.037, 8.029, 0.0], [-2.007, 8.029, 0.0], [-6.022, 8.029, 0.0], [2.007, 4.015, 0.0], [-2.007, 4.015, 0.0], [-6.022, 10.037, 1.411], [-2.007, 6.022, 1.411], [-6.022, 6.022, 1.411], [-10.037, 10.037, 1.411], [-2.007, 2.007, 1.411], [-8.029, 6.022, 2.822], [0.0, 6.022, 2.822], [-4.015, 6.022, 2.822], [-8.029, 10.037, 2.822], [0.0, 2.007, 2.822], [-8.029, 8.029, 4.245], [-4.015, 4.015, 4.245], [-4.015, 8.029, 4.245], [0.0, 0.0, 4.245], [0.0, 4.015, 4.245], [-10.032, 8.023, 5.665], [-2.011, 8.05, 5.675], [-6.019, 8.004, 5.676], [2.007, 4.01, 5.661], [-2.012, 4.016, 5.665], [-2.024, 6.034, 7.064], [-2.014, 2.003, 7.074], [-6.008, 10.02, 7.067], [-10.029, 10.033, 7.078], [-6.022, 6.019, 7.144], [-0.001, 2.002, 8.477], [-0.025, 6.006, 8.461], [-8.006, 10.047, 8.47], [-8.061, 6.013, 8.545], [-3.983, 6.018, 8.547], [-8.073, 8.068, 9.899], [-3.971, 3.961, 9.901], [0.016, 4.007, 9.894], [3.992, 4.018, 9.908], [-4.012, 8.021, 10.006], [1.993, 4.001, 11.334], [-1.985, 3.639, 11.358], [-10.051, 8.392, 11.359], [-6.136, 7.848, 11.37], [-5.907, 4.183, 11.37], [-8.201, 8.201, 13.368], [-3.8, 3.79, 13.372], [-5.996, 5.998, 13.438], [-1.532, 1.584, 13.403], [1.584, 2.38, 13.409], [-0.613, 4.657, 13.384], [-7.36, 11.345, 13.386], [-5.089, 9.127, 13.416], [-2.888, 6.87, 13.416], [2.906, 3.75, 15.042], [1.162, 4.227, 15.042], [-0.193, 2.876, 15.052], [0.246, 1.085, 15.051], [-1.967, 3.344, 15.048], [0.699, 6.006, 15.036], [-10.025, 8.644, 15.049], [-9.558, 6.895, 15.052], [-3.308, 8.68, 15.064], [-4.669, 7.324, 15.065], [-2.435, 5.092, 15.052], [-5.569, 4.191, 15.062], [-6.426, 7.798, 15.063], [-8.676, 9.999, 15.038], [-6.892, 9.557, 15.046], [-1.086, 6.444, 15.047], [-7.777, 6.445, 15.062], [-4.218, 5.545, 15.064], [-7.338, 11.346, 16.768], [-8.228, 8.224, 16.774], [-1.538, 1.536, 16.768], [1.59, 2.424, 16.769], [-3.764, 3.765, 16.773], [-0.639, 4.657, 16.767], [-5.997, 5.995, 16.782], [-2.87, 6.884, 16.774], [-5.108, 9.12, 16.774], [-6.895, 9.559, 18.492], [-7.787, 6.436, 18.492], [2.918, 3.758, 18.489], [-10.02, 8.663, 18.488], [0.691, 5.988, 18.49], [-0.202, 2.865, 18.489], [-5.556, 4.203, 18.49], [-2.432, 5.096, 18.492], [-4.663, 7.327, 18.496], [-9.561, 6.894, 18.492], [-6.437, 7.787, 18.49], [0.253, 1.094, 18.489], [-8.668, 10.016, 18.491], [-1.973, 3.325, 18.488], [1.148, 4.216, 18.487], [-4.206, 5.554, 18.492], [-1.082, 6.446, 18.492], [-3.315, 8.677, 18.496], [-7.335, 11.348, 20.206], [-8.229, 8.226, 20.207], [-1.535, 1.534, 20.207], [1.587, 2.427, 20.207], [-3.765, 3.762, 20.205], [-0.643, 4.655, 20.205], [-5.996, 5.997, 20.208], [-2.872, 6.888, 20.207], [-5.106, 9.118, 20.208], [-6.893, 9.559, 21.923], [-7.786, 6.437, 21.922], [2.919, 3.756, 21.924], [-10.017, 8.667, 21.922], [0.691, 5.987, 21.921], [-0.205, 2.862, 21.925], [-5.555, 4.205, 21.918], [-2.432, 5.095, 21.921], [-4.665, 7.326, 21.924], [-9.558, 6.897, 21.926], [-6.438, 7.787, 21.92], [0.254, 1.093, 21.921], [-8.668, 10.018, 21.924], [-1.976, 3.322, 21.922], [1.146, 4.216, 21.922], [-4.206, 5.554, 21.917], [-1.082, 6.447, 21.923], [-3.315, 8.678, 21.922], [-7.332, 11.345, 23.643], [-8.225, 8.23, 23.643], [-1.538, 1.529, 23.644], [1.585, 2.429, 23.643], [-3.764, 3.761, 23.639], [-0.644, 4.654, 23.638], [-5.998, 5.998, 23.64], [-2.874, 6.887, 23.629], [-5.103, 9.119, 23.637]]}}], "notes_on_the_results": {"notes": ["in cell 1 the two interfaces together are rich in the semiconductor's anions, as the search could choose among a face's endings and add atoms; a real contact with fewer to draw on could have another barrier", "the search could add or remove atoms at the chemical potentials given, as if from a reservoir, and the interface energy includes what that gained; had the two crystals been their only source, with pure elements left over or the alloy's proportions shifted, the same cells would give 3.27 J/m², or less if those elements reacted in turn", "along (001) this ordered alloy is a stack of pure planes, and the search tried only three of each face's four endings, so which parent compound's layer meets the contact, and a surplus of up to a plane, may come from that limit or from only a slight preference"]}, "run_times": ["structure search with the learned potential PET-MAD, 8 runs (165 to 248 atoms): 708 to 1,413 s each on 16 vCPUs (AMD EPYC).", "r²SCAN relaxation in our DFT code (202 atoms): 335 s on 16 vCPUs (AMD EPYC).", "r²SCAN single point in our DFT code (202 atoms): 525 s on 60 vCPUs (AMD EPYC)."]}